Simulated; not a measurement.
{"formula": "SrAl4O7", "space_group": "C2/c", "property": "point defect", "of": {"defect": "Li on Sr's site"}, "method": {"name": "DD-RSH-CAM supercell at one k-point, with the atoms held where r²SCAN left them after a search in PBEsol, and corrected for its size", "program": "VASP 6.6.1, with our DFT code for the band gap and the permittivities, and pydefect 0.10.1 for the correction", "known_error": "Four deep acceptors' levels were 0.4 to 1.2 eV deeper than measured."}, "notes": ["Charges from +1 to −1 were calculated, in a supercell of 96 atoms whose images lie 10.6 Å apart. There, at one mean-value k-point, away from Γ, VASP relaxed eleven defect structures with PBEsol, and then, with r²SCAN, the best at each charge that the defect held. A relaxation stops, often at its first step in the second functional, once it is predicted to gain under 4 meV more in the first or 8 meV in the second, and that gain is counted. One that runs out of steps may have up to 50 meV left. The size correction (after Kumagai and Oba) uses a static permittivity of 5.8 to 9.1 by axis.", "VASP then ran DD-RSH-CAM on four of the defect's structures and on the perfect cell, with the atoms held. Those are the states that were stable in r²SCAN or might become so, and the hybrid hasn't tested any other charge. The valence-band top is the perfect cell's highest level, moved by r²SCAN's step from its k-point to the true top, and the gap of 8.1 eV is DD-RSH-CAM's by our DFT code. DD-RSH-CAM's share of exact exchange falls from 100% at short range to 38% at long range, which is the inverse of the crystal's electronic permittivity, and is half way between at 0.4 Å.", "This Li has no valence electron left to give once the defect's charge is −1, so at +1 the further holes are on the host's atoms. Only the nearest neighbours are listed, so longer bonds may be left out.", "The remaining notes are on the crystal's structure and ground state.", "The gap in r²SCAN is typically 20 to 30% too narrow, by our tests."], "caution": "Some of these results are doubtful; see the notes after them.", "structure": {"cell": {"a": 13.059, "b": 9.03, "c": 5.549, "beta": 106.18}, "sites": [["Sr", "4e", 0, 0.1894, 0.25], ["Al", "8f", 0.1215, 0.4402, 0.7654], ["Al", "8f", 0.1685, 0.0867, 0.7942], ["O", "4e", 0, 0.475, 0.25], ["O", "8f", 0.119, 0.0377, 0.045], ["O", "8f", 0.1249, 0.259, 0.6704], ["O", "8f", 0.1903, 0.445, 0.0971]], "relaxed_in": "r²SCAN", "starting_structure": "a measured one from the Crystallography Open Database"}, "values": {"host_band_gap_eV": 8.05, "stable_charges": [1, 0, -1], "further_charges_may_be_stable": true, "transition_levels": [{"charges": "+1/0", "above_valence_band_eV": 0.28, "below_conduction_band_eV": 7.77}, {"charges": "0/-1", "above_valence_band_eV": 2.81, "below_conduction_band_eV": 5.24}]}, "ground_state": {"method": "r²SCAN", "program": "our DFT code", "energy_above_hull_meV_per_atom": 13, "magnetic_order": "none"}, "notes_on_the_results": {"notes": ["As the Fermi level rises through the gap, the defect's charge goes from +1 to 0, then −1. (+1/0) lies 0.28 eV above the valence-band top and 7.77 eV below the conduction-band bottom. (0/−1) lies 2.81 eV above the valence-band top and 5.24 eV below the conduction-band bottom.", "Counting from the valence-band top, the study from r²SCAN's energies, in HSE06's gap of 5.5 eV, has (0/−1) at 1.67 eV. That puts (0/−1) 3.87 eV below HSE06's conduction-band bottom. That study's energy at a charge of 0 isn't plain r²SCAN's, whose self-interaction tends to spread a carrier. The trapped hole's energy is taken from its orbital, as calculated in the same structure without that carrier.", "At a charge of −1, it has 3 O at 2.06 to 2.33 Å, where Sr had 7 O at 2.53 to 2.81 Å (of which 4 O are now 2.88 to 3.41 Å away), and lies 0.5 Å off the site. At a charge of 0, with one unpaired electron and 76% of the atoms' spin on one O, it has 3 O at 2.01 to 2.20 Å, where Sr had 7 O at 2.53 to 2.81 Å (of which 4 O are now 2.83 to 3.27 Å away), and lies 0.8 Å off the site. At a charge of +1, it has 4 O at 2.03 to 2.47 Å, where Sr had 7 O at 2.53 to 2.81 Å (of which 3 O are now 2.87 to 3.11 Å away), and lies 0.6 Å off the site, and one O atom has moved 1.5 Å off its site, and two O have formed a bond of 1.54 Å.", "At a charge of +1, DD-RSH-CAM leaves a force of 2.2 eV/Å, net of any in the perfect cell, on an atom, so that state might gain up to some tenths of an eV by relaxing. With self-interaction taken out, the study in r²SCAN traps a hole 1.67 eV from the valence-band top, at a charge of 0. Methods can differ by half an eV or more on such a carrier, even on one structure.", "No starting structure put a second hole into the first one's distortion, so a state with two may lie lower than any here, which would deepen its level or add one.", "In the study in r²SCAN, the last hole at a charge of +1 is bound hardly more deeply, if at all, than one that traps itself in the perfect crystal, which gains 0.90 eV with its self-interaction avoided. So it may belong or pass to the host, and that charge may not be stable. In our tests on nine oxides of Zn, Cd or main-group metals, DD-RSH-CAM's gap was always wider than the measured one, by 0.7 eV on average. So this gap may be too wide, and levels may lie nearer one edge or both than is given."]}, "run_times": {"this_property": ["Our DFT code, r²SCAN DFPT permittivity and Born charges with their ground state (24 atoms, 32 k-points, further k-points of its own for the field's response): 13 s on 16 vCPUs (AMD EPYC).", "Our DFT code, RPA@r²SCAN dielectric matrix at one q-point with its ground state (24 atoms, 2 k-points, 1,311 empty bands, 150 eV screening cutoff): 37 s on 16 vCPUs (AMD EPYC).", "Our DFT code, DD-RSH-CAM single point (24 atoms, 24 k-points): 65 s on 16 vCPUs (AMD EPYC).", "Our DFT code, r²SCAN single point (24 atoms, 32 k-points): 7 s on 4 vCPUs (AMD EPYC 9R45).", "Our DFT code, HSE06 single point (24 atoms, 24 k-points): 47 s on 16 vCPUs (AMD EPYC).", "Our DFT code, r²SCAN single point with band energies (24 atoms, 60 k-points, bands at 4 k-points): 12 s on 4 vCPUs (AMD EPYC).", "Our DFT code, r²SCAN DFPT Γ-point phonons, permittivity and Born charges with their ground state (24 atoms, 32 k-points, further k-points of its own for the field's response): 2.1 min on 4 vCPUs (Intel Xeon 6975P-C).", "pydefect, finite-size charge corrections, 20 runs: 2 to 4 s each on 4 vCPUs, summing to 54 s.", "Its runs, timed or not, include those on the perfect crystal, and the semilocal search for the defect's structures."]}}